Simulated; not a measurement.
{"formula": "MgPd2PtO6", "space_group": "Cmmm", "property": "point defect", "of": {"defect": "Pt on Pd's site"}, "method": {"name": "HSE06 supercell at one k-point, with the atoms held where r²SCAN left them after a search in PBEsol, and corrected for its size", "program": "VASP 6.6.1, with our DFT code for the band gap and the permittivities, and pydefect 0.10.1 for the correction", "known_error": "This sort of defect wasn't checked systematically, but donors' levels deeper than 0.1 eV were 0.3 eV from measured ones on average, and anion vacancies' 0.5 eV; those tests had no host whose gap r²SCAN closes."}, "notes": ["Charges from 0 to −4 were calculated, in a supercell of 80 atoms whose images lie 9.5 Å apart. There, at one mean-value k-point, away from Γ, VASP relaxed 13 defect structures with PBEsol, and then, with r²SCAN, the best at each charge that the defect held. A relaxation stops, often at its first step in the second functional, once it is predicted to gain under 4 meV more in the first or 8 meV in the second, and that gain is counted. One that runs out of steps may have up to 50 meV left. The size correction (after Kumagai and Oba) uses a static permittivity of 18 to 28 by axis, from our DFT code's perturbation theory with r²SCAN. That functional gives this crystal a direct gap of only 0.07 eV, so the permittivity is a rough one, from a coarse k-mesh that avoids the points of high symmetry.", "Only the nearest neighbours are listed, so longer bonds may be left out."], "caution": "Some of these results are doubtful; see the notes after them.", "values": {"host_band_gap_eV": 0.49, "stable_charges": [0], "further_charges_may_be_stable": true, "transition_levels": []}, "structure": {"cell": {"a": 7.094, "b": 9.887, "c": 3.153}, "sites": [["Mg", "2a", 0, 0, 0], ["Pd", "4f", 0.25, 0.25, 0.5], ["Pt", "2b", 0.5, 0, 0], ["O", "4j", 0, 0.149, 0.5], ["O", "8p", 0.2101, 0.3737, 0]], "relaxed_in": "r²SCAN", "starting_structure": "a calculated one from the Open Quantum Materials Database"}, "ground_state": {"method": "r²SCAN", "program": "our DFT code", "energy_above_hull_meV_per_atom": 39, "magnetic_order": "none"}, "notes_on_the_results": {"notes": ["VASP then ran HSE06 on one of the defect's structures and on the perfect cell, with the atoms held. Those are the states that were stable in r²SCAN or might become so, with any other spin that lay lowest in PBEsol but that neither of the two could hold, and the hybrid hasn't tested any other charge. The valence-band top is the perfect cell's highest level, moved by r²SCAN's step from its k-point to the true top, and the gap of 0.5 eV is HSE06's by our DFT code. Spin–orbit coupling is left out, and may narrow that gap by up to a few tenths of an eV.", "The defect is neutral at every Fermi level, with no level found in the gap. No positive state was found to be stable in the gap. No negative state was found to be stable in the gap.", "Counting from the valence-band top, the study from r²SCAN's energies, in the same gap, has no level in the gap.", "At a charge of 0, it has 6 O at 2.01 to 2.04 Å, where Pd had 6 O at 2.02 Å.", "Where Pt has a partly filled d or f shell, its levels are less sure, since its structures and spins come from semilocal functionals, and a hybrid too can misplace such a shell. No run was made at a positive charge, since the search stops where PBEsol shows no level of the defect's own for more holes, so such a state isn't ruled out.", "In r²SCAN the crystal's bands meet or nearly do, so its step to the valence-band top is rough.", "The remaining notes are on the crystal's structure and ground state.", "In r²SCAN, a gap as narrow as this crystal's is often half the real one, or less.", "Spin–orbit coupling takes the ground state's density of states at the Fermi level from 0.00 to 0.06 per eV per atom."]}, "run_times": {"this_property": ["Our DFT code, r²SCAN single point, 2 runs (10 atoms): 8 s (105 k-points) and 12 s (360 k-points) on 4 vCPUs (AMD EPYC).", "Our DFT code, HSE06 single point with band energies, 2 runs (10 atoms, 150 k-points, bands at 4 k-points): 76 to 77 s each on 16 vCPUs (AMD EPYC).", "Our DFT code, HSE06 single point (10 atoms, 150 k-points): 38 s on 16 vCPUs (AMD EPYC).", "Our DFT code, r²SCAN single point with band energies (10 atoms, 189 k-points, bands at 4 k-points): 9 s on 4 vCPUs (AMD EPYC).", "Our DFT code, r²SCAN DFPT permittivity and Born charges with their ground state (10 atoms, 105 k-points): 1.7 min on 16 vCPUs (AMD EPYC).", "Our DFT code, r²SCAN DFPT Γ-point phonons with their ground state (10 atoms, 105 k-points): 9.4 min on 16 vCPUs (AMD EPYC).", "pydefect, finite-size charge corrections, 10 runs: 2 s each on 4 vCPUs (Intel Xeon), summing to 20 s.", "Its runs, timed or not, include those on the perfect crystal, and the semilocal search for the defect's structures."]}}